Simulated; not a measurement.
{"formula": "ScCoAs", "space_group": "P2_1/m", "property": "orbital make-up of the electronic states", "method": {"name": "r²SCAN, with Löwdin's projections of the states", "program": "our DFT code", "known_error": "In our tests on 61 crystals, our DFT code and VASP agreed within 0.05 eV on a centre and 1 point on a share nine times in ten, but another choice of orbitals often changes a share by 10 to 60% of itself, and typically moves a centre by 0.1 eV, or by 0.3 for an early metal's d and 0.7 for a metal's p."}, "notes": ["Our DFT code projects the states on free atoms' orbitals, made orthogonal by Löwdin's method, and our own script averages over energy, so counts and shares are approximate.", "A shell's centre is the mean energy of the middle 80% of its filled states, over all its element's atoms, and its marks are the means around their 10% and 90% points. Its count includes its share of the bonds, so a formally empty shell has one too.", "Energies are from the Fermi level, and states are counted down to −12 eV, or −17 for Sc 3d, As 4s and As 4p. A shell may have gaps between its marks, so its centre is a mean and needn't be a level. Weight in a distant band can pull a mark far out, and the centre too.", "Densities of states are of both spins, and are converged to about 5%, except beside narrow peaks and in dips. Those at the Fermi level are averaged over about 0.1 eV, so beside a steep edge they take in its tail.", "The rest of the states lies in shells that aren't named, such as most elements' outer s, or in no orbital, as between the atoms. Most metals' empty p shells aren't projected on, so their neighbours' counts and shares take in part of that weight.", "The d shell of Sc is wide enough to take in part of the neighbours' states, so its weight in the filled states and at the Fermi level can be too high.", "The remaining notes are on the crystal's structure and ground state.", "r²SCAN puts the magnetic metals Cr, Fe and Co too low in energy beside many of their compounds, so one that has been made can seem unstable, most of all where that element is among its competing phases.", "r²SCAN can give a metal moments that are too large, or that the real one lacks, and can choose the wrong order."], "caution": "The crystal's structure or ground state is in some doubt; see the notes after the results.", "values": {"filled_shells": {"Sc 3d": {"electrons_per_atom": 2.0, "centre_eV": -2.52, "lower_mark_eV": -7.5, "upper_mark_eV": -0.5}, "Co 3d": {"electrons_per_atom": 7.9, "centre_eV": -1.9, "lower_mark_eV": -4.0, "upper_mark_eV": -0.6}, "As 4s": {"electrons_per_atom": 1.5, "centre_eV": -12.2, "lower_mark_eV": -12.9, "upper_mark_eV": -10.0}, "As 4p": {"electrons_per_atom": 4.0, "centre_eV": -4.4, "lower_mark_eV": -6.2, "upper_mark_eV": -2.0}}, "states_at_the_fermi_level_per_eV_per_atom": 0.43, "mean_states_per_eV_per_atom_in_ranges_from_the_fermi_level": {"−1.5 to 0 eV": 0.97, "−0.3 to 0 eV": 0.47, "0 to 0.3 eV": 0.34, "0 to 1.5 eV": 0.52}, "shares_at_the_fermi_level_percent": {"Co 3d": 60, "Sc 3d": 28, "As 4p": 7, "the rest": 5}, "states_at_the_fermi_level_per_eV_per_atom_of_its_element": {"Sc 3d": 0.36, "Co 3d": 0.78, "As 4s": 0.005, "As 4p": 0.091}}, "structure": {"cell": {"a": 6.389, "b": 3.875, "c": 10.953, "beta": 90.07}, "sites": [["Sc", "2e", 0.0124, 0.25, 0.3008], ["Sc", "2e", 0.5102, 0.25, 0.3723], ["Sc", "2e", 0.6682, 0.25, 0.0755], ["Co", "2e", 0.0084, 0.25, 0.9132], ["Co", "2e", 0.1494, 0.25, 0.54], ["Co", "2e", 0.6522, 0.25, 0.7916], ["As", "2e", 0.2337, 0.25, 0.0934], ["As", "2e", 0.2743, 0.25, 0.7506], ["As", "2e", 0.7745, 0.25, 0.5741]], "relaxed_in": "r²SCAN", "starting_structure": "a calculated one from the Alexandria database"}, "ground_state": {"method": "r²SCAN", "program": "our DFT code", "energy_above_hull_meV_per_atom": 153, "magnetic_order": "ferromagnetic"}, "notes_on_the_results": {"notes": ["Within 1.5 eV of the Fermi level the density of states, per eV and atom and averaged over about 0.1 eV, is highest (1.52) at −1.40 eV. It stays above half of that from −2.48 to −0.53 eV, which reaches beyond those 1.5 eV. Within 1.5 eV of the Fermi level it is lowest (0.31) at +0.15 eV.", "The remaining notes are on the crystal's structure and ground state.", "Another structure of this formula, one built by analogy with a form of ScCoP, in space group Pnma, lies 20 meV per atom below the crystal."]}, "run_times": {"this_property": ["Our DFT code, r²SCAN single point with density of states (18 atoms, 216 k-points, 1,122-point k-mesh for the density of states, spin-polarised): 20 min on 16 vCPUs (Intel Xeon)."]}}